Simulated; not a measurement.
{"formula": "Ca2V2O7", "space_group": "C2/m", "property": "point defect", "of": {"defect": "interstitial H"}, "method": {"name": "HSE06 supercell at one k-point, with the atoms held where r²SCAN left them after a search in PBEsol, and corrected for its size", "program": "VASP 6.6.1, with our DFT code for the band gap and the permittivities, and pydefect 0.10.1 for the correction"}, "notes": ["Charges from +1 to −1 were calculated, in a supercell of 66 atoms whose images lie 9.9 Å apart. There, at one mean-value k-point, away from Γ, VASP relaxed eleven defect structures with PBEsol, and then, with r²SCAN, the best at each charge that the defect held. A relaxation stops, often at its first step in the second functional, once it is predicted to gain under 4 meV more in the first or 8 meV in the second, and that gain is counted. One that runs out of steps may have up to 50 meV left. The size correction (after Kumagai and Oba) uses a static permittivity of 8.1 to 10.2 by axis.", "Only its likeliest places were calculated, so a lower one may have been missed. Only the nearest neighbours are listed, so longer bonds may be left out.", "In such a compound of V, HSE06's gap may be too wide as well as too narrow, and the levels' depths err with it.", "The remaining notes are on the crystal's structure and ground state.", "In our tests on thirteen oxides of pentavalent V, the gap in r²SCAN was from 13% narrower than the measured one to 30% wider, and more often wider."], "caution": "Some of these results are doubtful; see the notes after them.", "values": {"host_band_gap_eV": 4.78, "stable_charges": [1, 0], "transition_levels": [{"charges": "+1/0", "above_valence_band_eV": 3.03, "below_conduction_band_eV": 1.75}]}, "structure": {"cell": {"a": 7.221, "b": 9.262, "c": 4.951, "beta": 102.31}, "sites": [["Ca", "4g", 0, 0.3054, 0], ["V", "4i", 0.225, 0, 0.4105], ["O", "2c", 0, 0, 0.5], ["O", "4i", 0.3864, 0, 0.7123], ["O", "8j", 0.2408, 0.1503, 0.2227]], "relaxed_in": "r²SCAN", "starting_structure": "a calculated one from the Alexandria database"}, "ground_state": {"method": "r²SCAN", "program": "our DFT code", "energy_above_hull_meV_per_atom": 0, "magnetic_order": "none"}, "notes_on_the_results": {"notes": ["VASP then ran HSE06 on three of the defect's structures and on the perfect cell, with the atoms held. Those are the states that were stable in r²SCAN or might become so, and the hybrid hasn't tested any other charge. The valence-band top is the perfect cell's highest level, moved by r²SCAN's step from its k-point to the true top, and the gap of 4.8 eV is HSE06's by our DFT code.", "As the Fermi level rises through the gap, the defect's charge goes from +1 to 0. (+1/0) lies 3.03 eV above the valence-band top and 1.75 eV below the conduction-band bottom. No negative state was found to be stable in the gap.", "Counting from the valence-band top, the study from r²SCAN's energies, in the same gap, has (+1/0) at 3.34 eV.", "At a charge of +1, it has 1 O at 1.05 Å. At a charge of 0, with one unpaired electron and 87% of the atoms' spin on one V, it has 1 O at 1.00 Å.", "At a charge of 0, HSE06 leaves a force of 1.1 eV/Å, net of any in the perfect cell, on an atom, so that state might gain up to some tenths of an eV by relaxing."], "on_the_method": {"known_error": "This sort of defect wasn't checked systematically, but donors' levels deeper than 0.1 eV were 0.3 eV from measured ones on average, and anion vacancies' 0.5 eV."}}, "run_times": {"this_property": ["Our DFT code, r²SCAN single point (11 atoms, 60 k-points): 8 s on 4 vCPUs (AMD EPYC).", "Our DFT code, HSE06 single point with band energies (11 atoms, 36 k-points, bands at 4 k-points): 43 s on 16 vCPUs (AMD EPYC).", "Our DFT code, r²SCAN single point with band energies (11 atoms, 135 k-points, bands at 4 k-points): 10 s on 4 vCPUs (AMD EPYC).", "Our DFT code, r²SCAN DFPT Γ-point phonons, permittivity and Born charges with their ground state (11 atoms, 60 k-points, further k-points of its own for the field's response): 19 s on 16 vCPUs (AMD EPYC).", "pydefect, finite-size charge corrections, 13 runs: 2 to 7 s each on 4 vCPUs, summing to 33 s.", "Its runs, timed or not, include those on the perfect crystal, and the semilocal search for the defect's structures."]}}